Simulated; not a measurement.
{"formula": "LaPdScSe3", "space_group": "P2_1/m", "property": "Seebeck coefficient against doping and temperature", "of": {"carriers": "holes"}, "method": {"name": "Boltzmann equation at a constant relaxation time, on r²SCAN's bands with spin–orbit coupling", "program": "The DFT code and BoltzTraP2 26.3.1", "known_error": "In our tests on six undoped semimetals at 300 K, it had the wrong sign in four, and missed the measured coefficients by 9 to 177 μV/K. In later tests with the DFT code on ScAs and WSi₂, whose bands overlap by over 1 eV, it had the right signs, and missed their small coefficients by up to 7 μV/K. In our tests on 18 doped crystals with gaps under 1 eV in r²SCAN, it missed 76 measured coefficients by 24 μV/K in the median, and nine in ten by under 100. Our checks add no k-points between the lines that a note describes, so a value can occasionally be off by several times what they show, above all where many bands cross near an edge, as in a supercell."}, "notes": ["Each mass is that of one parabolic band with as many holes and the same conductivity or Seebeck coefficient. Those are of the holes alone, and count the undoped crystal's own among them.", "While one sign of carrier conducts, the coefficient depends on how the relaxation time changes with energy, and not on its length. The second set of values has scattering in proportion to the density of states, which in doped crystals missed measurements by more, nearly always falling short, and sometimes had the wrong sign. Among undoped semimetals it had the measured sign in CoSi, NbP, NbAs, TaAs and ScAs, but on r²SCAN's bands not in Fe₂VAl.", "Doping only moves the Fermi level in the static crystal's bands, which is crude at 10²¹ per cm³. Phonon drag and polarons are left out, and whether the crystal can be so doped or so heated isn't calculated."], "caution": "Some of these results are doubtful; see the notes after them.", "structure": {"cell": {"a": 7.57, "b": 3.976, "c": 9.378, "beta": 105.2}, "sites": [["La", "2e", 0.2262, 0.25, 0.2886], ["Pd", "2e", 0.0987, 0.25, 0.5985], ["Sc", "2e", 0.6908, 0.25, 0.1728], ["Se", "2e", 0.0747, 0.25, 0.8612], ["Se", "2e", 0.5723, 0.25, 0.8643], ["Se", "2e", 0.7027, 0.25, 0.4601]], "relaxed_in": "r²SCAN", "starting_structure": "a calculated one from the Alexandria database"}, "values": {"net_doping_per_cm3": [1e+18, 1e+19, 1e+20, 1e+21], "seebeck_coefficient_microvolt_per_K": {"300 K": [-18, -5, 72, 4], "600 K": [-32, -25, 41, 29], "900 K": [-48, -44, -3, 58]}, "seebeck_coefficient_with_scattering_by_density_of_states_microvolt_per_K": {"300 K": [-50, -43, 20, -29], "600 K": [-65, -62, -27, -27], "900 K": [-70, -70, -57, -24]}, "seebeck_coefficient_by_axis_microvolt_per_K": {"best conducting": {"300 K": [19, 32, 83, 1], "600 K": [6, 14, 71, 22], "900 K": [-15, -10, 31, 51]}, "second": {"300 K": [-71, -61, 56, 7], "600 K": [-81, -76, -6, 20], "900 K": [-92, -90, -57, 33]}, "third": {"300 K": [-4, 5, 32, 56], "600 K": [-30, -26, 6, 182], "900 K": [-28, -24, 16, 209]}}, "conductivity_over_relaxation_time_1e18_per_ohm_m_s": {"300 K": [3.1, 3.0, 4.2, 17], "600 K": [5.4, 5.3, 5.6, 16], "900 K": [8.0, 7.9, 7.6, 15]}, "conductivity_over_relaxation_time_by_axis_1e18_per_ohm_m_s": {"best conducting": {"300 K": [4.9, 5.0, 8.2, 33], "600 K": [8.5, 8.5, 10, 30], "900 K": [12, 12, 13, 28]}, "second": {"300 K": [3.6, 3.4, 3.5, 17], "600 K": [6.7, 6.5, 5.7, 15], "900 K": [10, 9.9, 8.7, 13]}, "third": {"300 K": [0.69, 0.69, 0.89, 1.3], "600 K": [0.99, 0.98, 0.96, 2.2], "900 K": [1.3, 1.3, 1.3, 3.3]}}, "undoped_seebeck_coefficient_microvolt_per_K": {"300 K": -20, "600 K": -33, "900 K": -49}, "undoped_seebeck_coefficient_with_scattering_by_density_of_states_microvolt_per_K": {"300 K": -51, "600 K": -65, "900 K": -70}, "undoped_seebeck_coefficient_by_axis_microvolt_per_K": {"best conducting": {"300 K": 18, "600 K": 5, "900 K": -16}, "second": {"300 K": -72, "600 K": -82, "900 K": -93}, "third": {"300 K": -5, "600 K": -31, "900 K": -28}}, "undoped_conductivity_over_relaxation_time_1e18_per_ohm_m_s": {"300 K": 3.1, "600 K": 5.4, "900 K": 8.0}, "undoped_conductivity_over_relaxation_time_by_axis_1e18_per_ohm_m_s": {"best conducting": {"300 K": 4.9, "600 K": 8.5, "900 K": 12}, "second": {"300 K": 3.7, "600 K": 6.7, "900 K": 10}, "third": {"300 K": 0.69, "600 K": 0.99, "900 K": 1.3}}, "undoped_carriers_of_each_sign_per_cm3": {"300 K": 3.1e+19, "600 K": 6.2e+19, "900 K": 1.1e+20}, "fermi_level_below_the_valence_band_top_eV": {"300 K": [0.04, 0.04, 0.09, 0.34], "600 K": [0.03, 0.03, 0.08, 0.32], "900 K": [0.01, 0.02, 0.06, 0.29]}, "conductivity_mass_in_electron_masses": {"300 K": [0.67, 0.68, 0.77, 1.6], "600 K": [0.85, 0.85, 0.91, 1.8], "900 K": [1.1, 1.1, 1.1, 2.0]}, "seebeck_mass_in_electron_masses": {"300 K": [0.75, 0.76, 0.84, null], "600 K": [0.8, 0.8, 0.8, 0.49], "900 K": [0.79, 0.79, 0.79, 0.75]}, "highest_power_factor_over_relaxation_time_1e10_W_per_m_K2_s": {"300 K": 3.1, "600 K": 4.6, "900 K": 5.0}, "doping_at_that_power_factor_per_cm3": {"300 K": 2e+20, "600 K": 3e+20, "900 K": 7e+20}, "seebeck_coefficient_at_that_power_factor_microvolt_per_K": {"300 K": 70, "600 K": 71, "900 K": 63}, "overlap_of_these_bands_eV": 0.07}, "ground_state": {"method": "r²SCAN", "program": "dft", "energy_above_hull_meV_per_atom": 40, "magnetic_order": "none"}, "notes_on_the_results": {"notes": ["The undoped crystal's own electrons and holes change the coefficient by 10 μV/K or more up to 10²⁰ per cm³ at 300 K, up to 10²⁰ at 600 K and up to 10²⁰ at 900 K, and the second set's often at heavier doping and lower temperature too. Those values, of which some even have their sign reversed, hang on the overlap, and on giving electrons and holes the same relaxation time. r²SCAN can close a real gap. HSE06 gives these bands a gap of 0.21 eV.", "The bands have an overlap of 0.07 eV, against an overlap of 0.06 eV without spin–orbit coupling. A narrow gap or an overlap can change much with the method, and these results with it. r²SCAN puts empty f bands too low and filled ones too high, so these results would be unreliable if the narrow f bands of La lay near a band edge, which this calculation doesn't tell.", "Within 0.3 eV of their top, the valence bands have maxima at Γ (one valley).", "The sums count the calculated bands' states within 1.2 eV of the band edges, with BoltzTraP2's limit on the Fermi function's argument (fd._FD_XMAX) set to 60. For the second set, our script finds the mean squared velocity at each energy in bins of 0.005 meV, on up to eight randomly shifted k-meshes.", "BoltzTraP2 interpolated the bands from 805 k-points that symmetry leaves distinct, and misses further points near the edges by about 1 meV. The crystal's lattice planes lie up to 9.0 Å apart, so each k-point near a band edge was put on a line of 16 across the zone, at right angles to those planes. As a check, the sums were repeated with lines of half as many, and with a Fourier series that is smoother from one line to the next, and on a coarser mesh of the interpolated bands, each time with other random shifts. That changes the given tables of Seebeck coefficients and conductivities by 2% or less, with a coefficient's size taken as at least 86 μV/K and at most 500. Any that it changes by over 5%, or doesn't give, is null, as is an axis's coefficient wherever its conductivity is. So is any mass or power factor that rests on one, or itself changes by over 10%, or whose best doping isn't settled.", "If the real crystal has a gap, even HSE06 may leave it too narrow or closed, since the structure was relaxed without one, which can move the bonds that set it.", "The undoped values hang on the overlap, and the coefficient above all on the assumption that electrons and holes have the same relaxation time.", "The values without an axis are for grains of all orientations side by side. In so low a symmetry the axes are the conductivity's principal ones, which are found anew at each doping and temperature. It can conduct under 5% as well along the third as it does at best, so the coefficient there is of little use, and a few carriers of the other sign can set it.", "The highest power factor is sought among the dopings of 10¹⁷ to 10²¹ per cm³ that give the coefficient the carriers' own sign, and leave the Fermi level within 0.5 eV of the overlap. At 300, 600 and 900 K its coefficient is under 100 μV/K in size, so the carriers' own conduction of heat would leave a poor thermoelectric.", "The remaining notes are on the crystal's structure and ground state.", "The ground state's bands, in r²SCAN, touch or overlap only slightly, and that functional can close a real gap."]}, "run_times": {"this_property": ["r²SCAN+SOC single point with band energies, 3 runs (12 atoms, 192 k-points): from 48 s (bands at 44 k-points) to 81 s (bands at 146 k-points) on 16 vCPUs (AMD EPYC), summing to 3.1 min.", "r²SCAN+SOC single point with band energies, 3 runs (12 atoms, 192 k-points, bands at 188 k-points): 1.8 to 4.1 min each on 16 vCPUs (Intel Xeon), summing to 9.2 min.", "BoltzTraP2, band interpolation and Boltzmann transport, 4 runs (12 atoms, 7 bands): from 9 s (410 irreducible k-points) to 25 s (805 irreducible k-points) on 4 vCPUs (Intel Xeon), summing to 64 s.", "BoltzTraP2, band interpolation and search for valleys (12 atoms, 7 bands, 247 irreducible k-points): 4 s on 4 vCPUs (Intel Xeon).", "Together these used 3.4 vCPU-hours."]}}